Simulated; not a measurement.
{"formula": "Hf3Pd2Zn3", "space_group": "P-62m", "property": "optical response and colour of a metal", "method": {"name": "r²SCAN", "program": "dft", "known_error": "In our tests on 21 metals, its reflectance near 633 nm missed the measured one by 4 percentage points in the median, but by 19 to 28 in copper, TiN and AuAl₂, and in an earlier test by 38 in VN."}, "notes": ["The spectrum is that of independent particles, without local fields or spin–orbit coupling. The free electrons' damping isn't calculated, but taken as 0.1 eV. The transitions between bands are smeared by 0.1 eV, and their lifetimes, which would smooth peaks and dips, are left out.", "A reflectance is a flat surface's at normal incidence, and the colour is that of its mirror reflection in daylight. They and ε are means over polarisations. The film is free-standing and has that mean ε, and the sunlight is AM1.5G. The sphere is far smaller than the wavelength, and a value for a range is a mean over photon energy.", "The lowest plasmon is taken as the first energy at which ε₁ rises through zero with an ε₂ under 2, or under 5 if that zero is sharp. The strongest peak of energy loss can lie far higher. Over 8 eV ε₁ often grazes zero, so the plasmon can be many eV wide, and another zero could have counted. Its energy hasn't been tested against measurement."], "values": {"unscreened_plasma_energy_of_free_electrons_eV": 4.02, "least_unscreened_plasma_energy_over_polarisations_eV": 3.07, "polarisation_of_plasmon_and_onset": "along c", "lowest_plasmon_eV": 14.71, "interband_onset_eV": null, "reflectance_percent": {"450 nm": 53, "550 nm": 54, "633 nm": 62, "650 nm": 62}, "permittivity_at_633_nm": {"ε1": -7.1, "ε2": 22}, "interband_ε2": {"0.5 eV": 64, "0.75 eV": 43, "1 eV": 30, "1.25 eV": 32, "1.5 eV": 31, "2 eV": 20, "3 eV": 13, "5 eV": 7.9}, "plasmonic_quality_−ε1/ε2_at_633_nm": 0.32, "colour_CIELAB": {"L*": 80, "a*": 4, "b*": 3, "C*": 5}, "sunlight_absorbed_by_an_opaque_piece_percent": 39, "daylight_through_a_10_nm_film_percent": 24, "width_of_hyperbolic_range_eV": 0.0, "absorption_of_a_small_sphere_in_water_um2_per_um3": {"400 to 700 nm": 16, "700 to 1350 nm": 4.6}, "mean_interband_ε2_from_800_to_2500_nm": 37}, "structure": {"cell": {"a": 6.902, "c": 3.452}, "sites": [["Hf", "3f", 0.4035, 0, 0], ["Pd", "2d", "1/3", "2/3", 0.5], ["Zn", "3g", 0.7734, 0, 0.5]], "relaxed_in": "r²SCAN", "starting_structure": "a calculated one from the Alexandria database"}, "ground_state": {"method": "r²SCAN", "program": "dft", "energy_above_hull_meV_per_atom": 107, "magnetic_order": "none"}, "notes_on_the_results": {"notes": ["The free electrons' plasma energy is 4.02 eV (3.1 across c and 5.4 along c). The plasmon is given for light polarised along c, where the crystal conducts best. That polarisation's ε₁ first rises through zero at 3.42 eV, but with an ε₂ of 9.4 that is too damped to count as a plasmon. The lowest zero that is sharp, or has little loss, is the plasmon at 14.71 eV.", "For light polarised along c, the ε₂ of the transitions between bands is already over 1 at 0.3 eV, the lowest energy that is looked at, so no onset is given. A clear window, in which it stays under 1 just above the plasmon, is looked for only where the plasmon lies under 5 eV.", "At 633 nm, depending on the polarisation, it reflects 63% across c and 59% along c, a contrast of 4 points.", "The absorption of a small sphere of it in water has no strong, clear peak between 0.5 and 5 eV, but rises to 55 μm² per μm³ by 5 eV. The sphere's plasmon needs ε₁ near −3.5 and a small ε₂.", "From 0.81 eV to 1.62 eV, ε₁ is negative for one polarisation and positive for another, and that is the widest of several such stretches. But to count as hyperbolic it has to be larger in size than ε₂ in both, and no such range is 0.05 eV wide. Within that stretch it comes nearest at 1.08 eV, where ε is 6.0 + 38i across c and −14 + 21i along c."]}, "run_times": {"this_property": ["r²SCAN single point with independent-particle optics (8 atoms, 637 k-points, 146 bands, k·p interpolation between the k-points): 4.8 min on 4 vCPUs (Intel Xeon)."]}}